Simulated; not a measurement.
{"material": "amorphous SiO₂/largely crystalline HfO₂ with an oxide layer of 75% Ta and 25% In", "family": "dipole layers between amorphous silica and largely crystalline hafnia", "design": {"dopant": "In", "codopant": "Ta", "share": 75}, "added_cations_1e14_per_cm2": {"In": 1.81, "Ta": 5.44}, "method": "Learned potentials made this structure. NEP89 quenched the two films, and PET-MAD relaxed them, and then, with every mass set to 25 u, melted the middle of the stack at 5000 K, held it at 3200 K for 4.5 ps, cooled it to 1400 K in 9 ps and then to 100 K, and relaxed it. r²SCAN at 500 eV (PAW, Γ point, dipole correction) then relaxed it for up to 12 steps, towards 0.12 eV/Å. Atoms tagged 0 stayed where the potentials put them, and those tagged 2 moved as one body. The undoped stacks' and crystalline oxides' values were calculated beforehand in the DFT code, with the same PAW files. A threshold shift is the vacuum step of a blank, which is the same stack with a layer of HfO₂, less this stack's.", "check_against_measurements": "This method missed its check: for six elements, differences between mean shifts were 0.32 V off, where 0.25 was allowed and predicting no change gives 0.44. That supports a large change's direction, and not its size. The other quantities are unchecked. No measured shift was compared for In.", "limits": "There is no silicon channel, gate metal or fixed charge, and the layer was put at the interface by hand. The potentials have no explicit long-range electrostatics. PET-MAD's energies favour large dipoles more than r²SCAN's do, so it probably exaggerates differences between layers. The slab's free faces can set its gap. The melt's height is fixed by an assumed volume for each oxide, which the added thickness mostly repeats.", "note": "This is one small glass. Its step scatters from glass to glass by 0.6 to 1.2 V, depending on the layer, so only the mean of many is a prediction. A state's shares are as the DFT code divides it among the atoms, and another division would give other shares.", "zero_of_the_shifts": "The blank only adds HfO₂ to HfO₂, which should shift nothing, yet its vacuum step lies 0.26 ± 0.05 V from that of the stack with no layer, for an unknown cause. So the zero of these shifts is unsure by about that much, and those from the blank were mostly more negative than the measured ones. This layer's mean shift is negative from the blank and positive from the stack with no layer, so the calculation doesn't show which way it moves a threshold.", "threshold_shift_of_all_cells_V": {"mean": -0.148, "standard_error": 0.063, "cells": 125, "mean_from_the_stack_with_no_layer": 0.108}, "r2SCAN": {"vacuum_step_hafnia_less_silica_eV": -1.392, "slab_gap_eV": 3.833, "highest_filled_state_shares": {"Si": 0.0, "O": 0.96, "Hf": 0.03, "Ta": 0.01, "In": 0.0}, "lowest_empty_state_shares": {"Si": 0.01, "O": 0.35, "Hf": 0.03, "Ta": 0.61, "In": 0.01}, "threshold_shift_V": 0.541, "largest_force_left_eV_per_angstrom": 0.104, "dopants": {"In": {"effective_coordination_number": 4.42, "oxygen_bond_angstrom": 2.102, "share_of_its_oxygens_on_Si": 0.25, "share_of_its_oxygens_on_Hf": 0.25}, "Ta": {"effective_coordination_number": 4.9, "oxygen_bond_angstrom": 1.938, "share_of_its_oxygens_on_Si": 0.16, "share_of_its_oxygens_on_Hf": 0.52}}, "Si_O_Si_bridges": 44, "oxygens_on_one_Si": 8, "O_O_bonds": 0}, "structure_from_the_learned_potentials": {"cell_angstrom": [10.5, 10.5, 30.0], "elements": "Si O Si O O O O O O Si O O O O Si Si O Si O Si O O O O Si O Si Si O O Si O O Si Si Si O O O Si O Si O O O Si Si Si Si O O O O O O O O O O O Si Si O O Si O O Si O O O O O O O Hf Hf O O Hf O O O Hf O O Hf O Hf O O Hf O Hf O O Hf Hf O O Hf O O Hf O O O O Hf Hf Hf O O O O O Hf O Hf O O O O O O O O Hf Hf O O O Hf Hf Hf O O O O O O Hf Hf O O O O Ta O O O In O O O Ta O Ta Ta Ta O O O O O Ta O O O In", "tags": "00010100001101010001111001111001111101100101001000011001000111011110001111212111112121212121211111221211212122221112212222211211122122121222122211111111111111111111111111", "positions_angstrom": [[9.522, 5.212, 6.626], [1.116, 10.161, 7.836], [8.882, 2.516, 6.619], [2.618, 9.669, 11.834], [2.77, 6.05, 5.793], [8.586, 2.68, 12.812], [8.828, 3.955, 5.842], [6.67, 3.954, 9.192], [2.35, 8.626, 5.911], [1.227, 9.735, 6.246], [4.796, 3.322, 17.206], [2.759, 4.246, 18.134], [7.623, 1.512, 6.352], [4.173, 8.339, 10.202], [9.323, 7.994, 6.565], [3.427, 4.396, 9.375], [2.025, 3.406, 5.531], [4.542, 7.228, 9.076], [2.175, 1.933, 7.581], [3.409, 0.466, 12.426], [8.798, 1.16, 10.647], [0.983, 1.779, 9.928], [2.797, 1.863, 11.862], [5.944, 7.46, 8.258], [6.15, 8.318, 6.878], [4.994, 0.244, 12.129], [9.976, 6.55, 12.35], [10.4, 8.014, 9.646], [2.893, 0.08, 9.455], [8.635, 5.38, 7.993], [1.447, 2.0, 6.124], [6.984, 9.72, 10.727], [6.548, 2.316, 11.062], [2.974, 9.997, 15.316], [9.78, 3.732, 13.147], [1.626, 2.739, 11.122], [1.71, 0.561, 5.403], [4.308, 3.076, 9.689], [9.148, 7.799, 13.034], [3.375, 7.465, 6.361], [9.518, 6.581, 5.783], [8.164, 2.502, 11.274], [7.717, 8.217, 6.458], [4.302, 5.742, 9.698], [3.365, 7.484, 7.987], [2.111, 4.739, 6.507], [2.772, 9.187, 10.291], [8.258, 4.146, 8.968], [6.875, 0.624, 7.518], [3.033, 4.495, 7.802], [9.944, 7.774, 8.071], [6.614, 5.973, 14.881], [0.576, 3.229, 12.248], [5.924, 9.937, 6.97], [8.842, 2.826, 8.217], [9.556, 9.277, 10.171], [4.935, 7.755, 5.906], [0.576, 4.932, 7.005], [10.242, 9.147, 5.877], [1.486, 8.303, 9.852], [8.322, 10.278, 9.98], [5.844, 2.663, 9.637], [5.98, 1.523, 8.51], [10.097, 6.816, 10.734], [6.292, 9.771, 12.208], [8.768, 3.827, 10.478], [6.035, 8.318, 12.876], [1.67, 0.915, 8.734], [10.326, 1.927, 6.247], [8.086, 10.448, 8.363], [2.176, 4.108, 10.386], [9.214, 5.177, 12.651], [2.475, 3.946, 15.227], [5.754, 0.765, 16.467], [1.396, 4.696, 24.592], [9.461, 3.163, 16.547], [8.401, 6.141, 23.062], [9.132, 7.313, 15.75], [1.282, 8.968, 20.393], [10.155, 7.722, 20.491], [7.647, 6.917, 18.386], [1.482, 1.089, 20.919], [6.644, 2.305, 22.586], [10.133, 2.466, 20.423], [1.39, 2.252, 24.529], [8.391, 3.659, 20.646], [3.145, 3.548, 24.168], [1.42, 6.432, 20.965], [6.646, 3.555, 24.173], [10.166, 0.838, 19.188], [4.899, 9.947, 24.589], [1.524, 10.49, 19.025], [10.143, 7.548, 22.571], [3.133, 7.934, 20.382], [8.245, 1.179, 20.871], [8.611, 5.005, 16.997], [8.122, 0.217, 19.098], [2.69, 2.627, 16.822], [6.649, 10.275, 22.775], [8.402, 9.953, 24.586], [6.488, 2.686, 20.487], [3.149, 5.019, 22.777], [0.414, 9.116, 17.758], [6.763, 7.773, 20.151], [10.146, 10.274, 22.765], [3.281, 6.306, 19.209], [3.144, 2.298, 22.581], [9.553, 9.723, 15.22], [4.899, 0.89, 23.066], [10.149, 8.802, 24.155], [1.397, 0.886, 23.054], [10.138, 2.302, 22.575], [10.163, 3.829, 14.707], [4.669, 3.732, 20.179], [8.444, 6.424, 20.889], [8.397, 2.26, 24.538], [4.899, 6.138, 23.065], [6.752, 3.957, 18.652], [3.15, 8.8, 24.159], [6.659, 7.553, 22.58], [3.153, 7.546, 22.576], [3.151, 10.271, 22.768], [4.893, 4.699, 24.597], [4.964, 8.4, 20.754], [8.641, 8.981, 20.167], [1.399, 7.505, 24.524], [4.858, 1.32, 21.029], [1.399, 5.161, 19.317], [8.476, 5.132, 19.178], [8.409, 7.509, 24.537], [6.648, 5.026, 22.783], [0.77, 2.377, 16.801], [8.397, 0.894, 23.06], [1.398, 6.133, 23.058], [3.188, 2.391, 20.524], [4.892, 2.256, 24.542], [1.423, 3.65, 20.618], [4.904, 7.506, 24.535], [8.398, 4.703, 24.593], [10.148, 5.02, 22.772], [5.783, 6.004, 19.941], [6.654, 8.803, 24.165], [10.144, 3.549, 24.164], [1.4, 9.947, 24.579], [1.198, 6.606, 16.124], [2.772, 1.602, 18.752], [10.293, 6.393, 18.976], [1.892, 5.621, 14.674], [5.521, 6.094, 17.21], [3.224, 0.42, 14.023], [6.59, 9.308, 18.713], [5.171, 7.469, 14.543], [7.487, 10.282, 13.262], [2.863, 0.514, 16.561], [6.91, 8.414, 15.646], [6.487, 2.328, 17.099], [1.631, 9.099, 15.094], [8.197, 8.865, 14.304], [4.792, 5.018, 18.554], [7.456, 6.451, 16.452], [3.257, 9.299, 18.818], [10.127, 3.836, 18.764], [3.454, 6.414, 14.287], [0.898, 6.298, 13.155], [4.165, 8.945, 15.72], [0.236, 8.354, 16.122], [8.423, 1.67, 17.591], [7.527, 2.982, 15.726], [6.416, 1.41, 18.976], [4.891, 9.787, 17.615]]}, "structure_after_r2SCAN": {"cell_angstrom": [10.5, 10.5, 30.0], "elements": "Si O Si O O O O O O Si O O O O Si Si O Si O Si O O O O Si O Si Si O O Si O O Si Si Si O O O Si O Si O O O Si Si Si Si O O O O O O O O O O O Si Si O O Si O O Si O O O O O O O Hf Hf O O Hf O O O Hf O O Hf O Hf O O Hf O Hf O O Hf Hf O O Hf O O Hf O O O O Hf Hf Hf O O O O O Hf O Hf O O O O O O O O Hf Hf O O O Hf Hf Hf O O O O O O Hf Hf O O O O Ta O O O In O O O Ta O Ta Ta Ta O O O O O Ta O O O In", "tags": "00010100001101010001111001111001111101100101001000011001000111011110001111212111112121212121211111221211212122221112212222211211122122121222122211111111111111111111111111", "positions_angstrom": [[9.522, 5.212, 6.626], [1.116, 10.161, 7.836], [8.882, 2.516, 6.619], [2.614, 9.732, 11.822], [2.77, 6.05, 5.793], [8.621, 2.777, 12.813], [8.828, 3.955, 5.842], [6.67, 3.954, 9.192], [2.35, 8.626, 5.911], [1.227, 9.735, 6.246], [4.857, 3.694, 16.985], [2.803, 4.58, 17.889], [7.623, 1.512, 6.352], [4.175, 8.35, 10.193], [9.323, 7.994, 6.565], [3.442, 4.407, 9.362], [2.025, 3.406, 5.531], [4.542, 7.228, 9.076], [2.175, 1.933, 7.581], [3.422, 0.562, 12.31], [8.801, 1.194, 10.668], [0.957, 1.798, 9.896], [2.768, 1.942, 11.782], [5.944, 7.46, 8.258], [6.15, 8.318, 6.878], [4.974, 0.339, 11.895], [9.902, 6.687, 12.256], [10.42, 8.07, 9.613], [2.902, 0.096, 9.448], [8.635, 5.38, 7.993], [1.447, 2.0, 6.124], [7.017, 9.732, 10.664], [6.558, 2.35, 11.074], [3.031, 10.217, 15.192], [9.788, 3.882, 13.063], [1.59, 2.801, 11.054], [1.71, 0.561, 5.403], [4.314, 3.086, 9.686], [9.071, 7.965, 12.855], [3.375, 7.465, 6.361], [9.518, 6.581, 5.783], [8.17, 2.539, 11.288], [7.717, 8.217, 6.458], [4.315, 5.747, 9.7], [3.365, 7.484, 7.987], [2.111, 4.739, 6.507], [2.782, 9.204, 10.292], [8.258, 4.146, 8.968], [6.875, 0.624, 7.518], [3.033, 4.495, 7.802], [9.944, 7.774, 8.071], [6.72, 6.237, 14.676], [0.564, 3.345, 12.171], [5.924, 9.937, 6.97], [8.842, 2.826, 8.217], [9.645, 9.376, 10.134], [4.935, 7.755, 5.906], [0.576, 4.932, 7.005], [10.242, 9.147, 5.877], [1.509, 8.308, 9.849], [8.362, 10.316, 9.967], [5.848, 2.664, 9.642], [5.98, 1.523, 8.51], [10.04, 6.863, 10.642], [6.272, 9.893, 12.104], [8.78, 3.846, 10.471], [6.012, 8.486, 12.84], [1.67, 0.915, 8.734], [10.326, 1.927, 6.247], [8.086, 10.448, 8.363], [2.157, 4.154, 10.322], [9.167, 5.303, 12.577], [2.543, 4.194, 15.024], [5.726, 1.148, 16.242], [1.454, 5.091, 24.354], [9.559, 3.458, 16.431], [8.46, 6.536, 22.824], [9.203, 7.577, 15.528], [1.311, 9.355, 20.132], [10.216, 8.094, 20.254], [7.7, 7.261, 18.158], [1.545, 1.478, 20.672], [6.702, 2.7, 22.348], [10.202, 2.823, 20.196], [1.448, 2.648, 24.292], [8.452, 4.027, 20.42], [3.203, 3.944, 23.931], [1.485, 6.817, 20.716], [6.704, 3.95, 23.935], [10.218, 1.19, 18.982], [4.957, 10.342, 24.351], [1.581, 10.864, 18.751], [10.201, 7.943, 22.333], [3.16, 8.291, 20.146], [8.295, 1.552, 20.639], [8.711, 5.329, 16.815], [8.182, 0.562, 18.888], [2.785, 2.917, 16.612], [6.707, 10.67, 22.538], [8.46, 10.348, 24.349], [6.544, 3.045, 20.244], [3.207, 5.414, 22.539], [0.459, 9.459, 17.522], [6.82, 8.114, 19.924], [10.204, 10.67, 22.527], [3.342, 6.654, 18.967], [3.202, 2.693, 22.343], [9.627, 9.966, 14.968], [4.958, 1.285, 22.829], [10.207, 9.197, 23.917], [1.455, 1.282, 22.816], [10.196, 2.697, 22.337], [10.26, 4.086, 14.59], [4.728, 4.092, 19.921], [8.502, 6.799, 20.663], [8.456, 2.655, 24.3], [4.958, 6.533, 22.828], [6.825, 4.282, 18.401], [3.209, 9.196, 23.921], [6.718, 7.948, 22.342], [3.211, 7.942, 22.338], [3.209, 10.666, 22.53], [4.951, 5.094, 24.359], [5.005, 8.666, 20.522], [8.698, 9.336, 19.938], [1.457, 7.9, 24.286], [4.92, 1.702, 20.793], [1.462, 5.528, 19.066], [8.531, 5.49, 18.966], [8.467, 7.904, 24.299], [6.706, 5.421, 22.545], [0.866, 2.656, 16.672], [8.455, 1.289, 22.822], [1.456, 6.528, 22.82], [3.246, 2.772, 20.293], [4.95, 2.651, 24.305], [1.485, 4.037, 20.376], [4.962, 7.901, 24.297], [8.456, 5.099, 24.356], [10.206, 5.415, 22.535], [5.88, 6.321, 19.673], [6.712, 9.198, 23.927], [10.203, 3.944, 23.927], [1.458, 10.342, 24.342], [1.25, 6.857, 15.978], [2.905, 1.936, 18.535], [10.342, 6.74, 18.75], [1.881, 5.854, 14.511], [5.548, 6.456, 16.947], [3.376, 0.616, 13.911], [6.644, 9.66, 18.518], [5.168, 7.634, 14.524], [7.44, 10.5, 13.128], [2.828, 0.756, 16.406], [6.974, 8.684, 15.528], [6.542, 2.683, 16.87], [1.707, 9.322, 14.881], [8.216, 9.09, 14.14], [4.832, 5.376, 18.307], [7.538, 6.742, 16.252], [3.313, 9.662, 18.628], [10.18, 4.163, 18.534], [3.418, 6.693, 14.117], [0.843, 6.517, 13.03], [4.211, 9.185, 15.65], [0.299, 8.63, 15.916], [8.477, 1.949, 17.34], [7.61, 3.347, 15.536], [6.477, 1.754, 18.74], [4.955, 10.167, 17.453]]}, "run_times": ["melt and quench of 2 cells with the learned potential PET-MAD, 64 runs (170 atoms): 2,376 to 5,275 s each on 4 vCPUs (AMD EPYC, Intel Xeon).", "r²SCAN relaxation, 128 runs (170 atoms): 103 to 959 s each on 16 vCPUs (AMD EPYC, Intel Xeon).", "HSE06 single point, 4 runs (170 atoms): 453 to 756 s each on 16 vCPUs (AMD EPYC, Intel Xeon)."]}